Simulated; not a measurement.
{"formula": "Co2MnAl", "space_group": "Fm-3m", "property": "dilute substitutional solute", "of": {"solute": "Ga"}, "method": {"name": "r²SCAN supercell, relaxed in a fixed cell and corrected for its strain", "program": "dft", "known_error": "In pure non-magnetic metals, plain r²SCAN missed 22 measured heats of solution by 0.13 eV on average and up to 0.5, 32 changes of volume by 0.6 Å³ and up to 3.8, with transition metals' the worst, and 18 bindings with a vacancy by 0.07 eV and up to 0.2, and all three heats at saturation were 0.3 to 0.7 eV too high; no compound was checked; no magnet was checked in this functional."}, "notes": ["One atom of Ga took the place of one of Al or Co or Mn in a ferromagnetic supercell of 64 atoms that repeats every 9.8 Å, and the atoms were relaxed in the fixed cell. Each of three unlike sites was calculated.", "The remaining notes are on the crystal's structure and ground state.", "r²SCAN puts the magnetic metals Cr, Fe and Co too low in energy beside many of their compounds, so one that has been made can seem unstable, most of all where that element is among its competing phases.", "r²SCAN can give a metal moments that are too large, or that the real one lacks, and can choose the wrong order."], "values": {"replaces": "Al", "heat_of_solution_from_its_element_eV": -0.47, "chemical_potential_of_the_replaced_atom_for_that_heat_from_its_element_eV": -1.0, "heat_of_solution_at_saturation_eV": 0.0, "change_of_volume_Å3_per_solute_atom": 0.5}, "structure": {"cell": {"a": 5.661}, "sites": [["Co", "8c", 0.25, 0.25, 0.25], ["Mn", "4a", 0, 0, 0], ["Al", "4b", 0.5, 0.5, 0.5]], "relaxed_in": "r²SCAN", "starting_structure": "a calculated one from the Materials Project"}, "ground_state": {"method": "r²SCAN", "program": "dft", "energy_above_hull_meV_per_atom": 8, "magnetic_order": "ferromagnetic"}, "notes_on_the_results": {"notes": ["Its heat of solution on Al is −0.47 eV, counted from α-Ga (space group Cmce), so dissolving it gives off heat. That is for the growth of the host that favours the solute most, with a chemical potential, counted from the element at 0 K, of −1.00 eV for Al, in equilibrium with solid CoAl from the Materials Project, solid MnCo₂ from our own calculations and solid Mn₂Co from our own calculations. The heat would be −0.20 eV on Co and −0.06 eV on Mn, in the growth that favours each. At saturation the heat on Al is 0.00 eV, with chemical potentials, counted from the elements at 0 K, of −0.47 eV for Ga and −1.00 eV for Al, in equilibrium with solid CoAl from the Materials Project, solid MnCo₂ from our own calculations, solid Mn₂Co from our own calculations and solid Mn₄Co₈Ga₃Al (structure by analogy). That heat depends on how stable solid MnCo₂, solid Mn₂Co and solid Mn₄Co₈Ga₃Al really are, for which only a predicted structure was used. With little or no cost even then, it may dissolve far beyond the dilute limit, or form a compound that isn't listed.", "With the Ga on Al, relaxing moves the nearest atoms: 8 Co by 0.01 Å outwards; 6 Mn by 0.01 Å outwards. The Ga stays on the site, and as nearest neighbours has 8 Co at 2.46 Å and 6 Mn at 2.84 Å. By the cell's stress and the host's bulk modulus, each atom of Ga would swell the crystal by 0.5 Å³, or 4% of a mean atom's volume. The Ga has next to no moment. It changes the crystal's net moment by +0.35 μB.", "On Co the Ga would change the volume by +9.0 Å³, and has 4 Mn at 2.53 Å, 4 Al at 2.58 Å and 6 Co at 2.80 Å. On Mn it would change the volume by +2.8 Å³, and has 8 Co at 2.44 Å and 6 Al at 2.88 Å.", "No site between the atoms was calculated. Each cell was relaxed again after the Ga had been pushed 0.3 Å off its place, so that no symmetry could hold it. That gained no more than 0.02 eV. A lower form may still have been missed. Zero-point motion and the entropy of vibrations are left out."]}, "run_times": {"this_property": ["Choice of a supercell: 2 s on 16 vCPUs (AMD EPYC).", "r²SCAN single point (4 atoms, 3,456 k-points, spin-polarised): 10 s on 4 vCPUs (AMD EPYC).", "r²SCAN single point, 2 runs (4 atoms, 3,456 k-points, spin-polarised): 10 to 13 s each on 4 vCPUs (AMD EPYC).", "r²SCAN single point, 3 runs (64 atoms, 6×6×6 k-mesh, spin-polarised): 65 s to 1.8 min each on 16 vCPUs (AMD EPYC), summing to 4.3 min.", "r²SCAN relaxation in a fixed cell, 9 runs (64 atoms, 3×3×3 k-mesh, spin-polarised): from 19 s (2 steps) to 4.0 min (5 steps) on 16 vCPUs (AMD EPYC), summing to 14 min.", "Together these used 4.8 vCPU-hours.", "Its runs, timed or not, include those on the perfect crystal, but not any shared ones behind its elements' energies and its competing phases."]}}